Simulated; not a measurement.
{"series": "H beside N on the Si site of Si in a stack of Si₃N₄ on Si(001), by its depth at interface 1, Si(001) under Si₃N₄", "what_changes": "its depth, and with it the local bonds and strain, which differ from site to site", "about": "These values are gathered from the members' own records, and the series may have further members that aren't given here. A pair of members is compared in the methods that have both. The methods disagree on it if two put it in opposite orders, each by more than any stated margin, and it's otherwise too close to tell if one is within that margin. Signs are counted likewise. A percentage is null where the mean size is within the margin. Agreement between methods doesn't show that they're right.", "quantities": [{"quantity": "the binding energy against the free atoms or radicals, in eV, with the Fermi level at mid-gap in Si", "methods_and_checks": ["Plane-wave PAW DFT, with waves that fade out about a cutoff of 510 eV and end at 561, the one k-point (¼, ¼, ¼) and 0.01 eV of Gaussian smearing. The meta-GGA r²SCAN and the screened hybrid HSE06 each relaxed all the atoms, at a fixed lattice. The learned potential PET-MAD proposed the forms. Each defect is in its lowest held charge, and a group such as OH is whole unless a note says otherwise. A layer's band edges are calculated apart, in the same functional on a k-mesh, and lined up by the potential at its inner atoms. They are the bulk material's, and lack a thin layer's confinement, though a monolayer's are those of the lone sheet. A crystal's have r²SCAN's shift from spin–orbit coupling, which nothing else has, and a glass's lie in the tails of its bands. Against 10 measured activation energies of H₂'s reaction with dangling bonds and of the H's loss, with zero-point terms, HSE06 was 0.35 eV off on average (16% of their size). That missed our marks, but beat predicting no change between like cases. The others' mean misses were: HISS 0.36 eV (17%), r²SCAN 0.39 eV (18%). At the Si and Ge of a channel, its barriers counted from H₂ in the gas were on average 0.33 eV too low (21%), and its energies to free an H atom 0.48 eV too high (18%). Some of the measured barriers count from H₂ dissolved in the oxide, which could move that first error by 0.1 eV (6%) either way. Those are all in Si, SiGe, SiC or SiO₂, and no other material's, passivant's or step's energy was checked. r²SCAN's anharmonic X–H stretches were on average 2.6% from 12 measured ones, some of them on free surfaces. That failed our check, as it did no better between like cases than predicting no change. Against 10 measured levels of dangling bonds at Si and SiC under SiO₂, HSE06 was 0.58 eV off on average (28% of the gap). That failed our check, as it did no better between like cases than predicting no change. On Si its +1/0 levels were on average 0.31 eV too low (28%), and its 0/−1 levels 0.13 eV too high (12%). On SiC those of a C adatom over a second-layer C, which may not be the measured centre, were 2.01 eV too high (62%). Against 46 measured levels of main-group defects in bulk crystals, placed in the middle of such stacks' channels, HSE06 gave a value for 43, and was 0.13 eV off on average (7% of the gap). That missed our marks, but beat predicting no change between like cases. Against 24 measured levels of transition metals placed likewise, HSE06 was 0.18 eV off on average (13% of the gap). That passed our check. Against 9 measured levels in insulators, which are less surely assigned, HSE06 gave a value for 7, and was 0.54 eV off on average (8% of the insulator's calculated gap), mostly too low. That missed our marks, but beat predicting no change between like cases. Against 36 measured valence offsets at insulators, HSE06 was 0.73 eV off on average (36% of their size), mostly too low. That missed our marks, but beat predicting no change between like cases. HSE06's isotropic hyperfine couplings were a median of 22% from 9 measured ones. That missed our marks, but beat predicting no change between like cases. For Si₃N₄ on Si(001), the HSE06 barrier for holes from Si into amorphous Si₃N₄, as a mean over its interfaces, is 0.43 eV (23%) under the median of 5 laboratories' measurements. For Si₃N₄ on Si(001), the HSE06 barrier for electrons from the valence edge of Si into amorphous Si₃N₄, as a mean over its interfaces, is 0.20 eV (6%) under one laboratory's measurement. At the nitride's K centre (a dangling bond on Si with three N behind it), HSE06 had the neutral's spin on that Si, as measured, at 6 of 6 sites, and the measured negative U at 2 of 6 sites (with no value at 1). The mean of its two levels was 1.22 eV too low (27% of the gap). This is no independent check. "], "members": [{"member": "at a depth of 2.1 Å (Si112, which was bonded to two N and two Si)", "note": "At mid-gap HSE06 has the charge +1 when bare, and 0 with the passivant. Bare: In HSE06 these atoms have left their sites in the clean stack, by up to 2.3 Å: in charge +1, 0 and −1, N254 and Si103; in charge −2, N254 and Si110. The energies and levels of such a charge include that rearrangement. With the passivant: In HSE06 these atoms have left their sites in the clean stack, by up to 2.3 Å: in charge +2 and +1, N254, Si103 and N225; in charge 0, N254 and Si103; in charge −1, N254 and Si110. The energies and levels of such a charge include that rearrangement.", "HSE06": 3.49, "HISS": 3.68, "r²SCAN": 3.49}, {"member": "at a depth of 4.3 Å (Si97, which was bonded to four Si)", "note": "At mid-gap HSE06 has the charge +1 when bare, and 0 with the passivant. In HSE06's charge 0 the passivant isn't bonded to N254, as it is in the rest. A level between the two sorts moves the passivant, which may have a barrier.", "HSE06": 2.42, "HISS": 2.48, "r²SCAN": 2.6}, {"member": "at a depth of 9.6 Å (Si55, which was bonded to four Si)", "note": "In HSE06's charge 0 the passivant isn't bonded to N254, as it is in the rest. A level between the two sorts moves the passivant, which may have a barrier. Bare: In charge +1 the atoms ended in different forms in HSE06 and r²SCAN, so part of their difference is one of structure.", "HSE06": 3.0, "HISS": 3.08, "r²SCAN": 3.01}], "agreement": {"margin": 0.05, "all methods": {"on_each_member's_sign": {"agree": 3, "disagree": 0}, "on_each_pair's_order": {"agree": 3, "disagree": 0}}, "HISS against HSE06": {"on_each_member's_sign": {"agree": 3, "disagree": 0}, "on_each_pair's_order": {"agree": 3, "disagree": 0}, "mean_difference": 0.11, "mean_absolute_difference_as_percent_of_the_mean_size": 3.7, "mean_absolute_difference_in_changes_between_members_as_percent_of_their_mean_size": 12.1}, "r²SCAN against HSE06": {"on_each_member's_sign": {"agree": 3, "disagree": 0}, "on_each_pair's_order": {"agree": 3, "disagree": 0}, "mean_difference": 0.0633, "mean_absolute_difference_as_percent_of_the_mean_size": 2.1, "mean_absolute_difference_in_changes_between_members_as_percent_of_their_mean_size": 16.8}}}, {"quantity": "the energy that passivation takes up, in eV, with atoms exchanged with their elements and the Fermi level at mid-gap in Si", "methods_and_checks": ["Plane-wave PAW DFT, with waves that fade out about a cutoff of 510 eV and end at 561, the one k-point (¼, ¼, ¼) and 0.01 eV of Gaussian smearing. The meta-GGA r²SCAN and the screened hybrid HSE06 each relaxed all the atoms, at a fixed lattice. The learned potential PET-MAD proposed the forms. Each defect is in its lowest held charge, and a group such as OH is whole unless a note says otherwise. A layer's band edges are calculated apart, in the same functional on a k-mesh, and lined up by the potential at its inner atoms. They are the bulk material's, and lack a thin layer's confinement, though a monolayer's are those of the lone sheet. A crystal's have r²SCAN's shift from spin–orbit coupling, which nothing else has, and a glass's lie in the tails of its bands. Against 10 measured activation energies of H₂'s reaction with dangling bonds and of the H's loss, with zero-point terms, HSE06 was 0.35 eV off on average (16% of their size). That missed our marks, but beat predicting no change between like cases. The others' mean misses were: HISS 0.36 eV (17%), r²SCAN 0.39 eV (18%). At the Si and Ge of a channel, its barriers counted from H₂ in the gas were on average 0.33 eV too low (21%), and its energies to free an H atom 0.48 eV too high (18%). Some of the measured barriers count from H₂ dissolved in the oxide, which could move that first error by 0.1 eV (6%) either way. Those are all in Si, SiGe, SiC or SiO₂, and no other material's, passivant's or step's energy was checked. r²SCAN's anharmonic X–H stretches were on average 2.6% from 12 measured ones, some of them on free surfaces. That failed our check, as it did no better between like cases than predicting no change. Against 10 measured levels of dangling bonds at Si and SiC under SiO₂, HSE06 was 0.58 eV off on average (28% of the gap). That failed our check, as it did no better between like cases than predicting no change. On Si its +1/0 levels were on average 0.31 eV too low (28%), and its 0/−1 levels 0.13 eV too high (12%). On SiC those of a C adatom over a second-layer C, which may not be the measured centre, were 2.01 eV too high (62%). Against 46 measured levels of main-group defects in bulk crystals, placed in the middle of such stacks' channels, HSE06 gave a value for 43, and was 0.13 eV off on average (7% of the gap). That missed our marks, but beat predicting no change between like cases. Against 24 measured levels of transition metals placed likewise, HSE06 was 0.18 eV off on average (13% of the gap). That passed our check. Against 9 measured levels in insulators, which are less surely assigned, HSE06 gave a value for 7, and was 0.54 eV off on average (8% of the insulator's calculated gap), mostly too low. That missed our marks, but beat predicting no change between like cases. Against 36 measured valence offsets at insulators, HSE06 was 0.73 eV off on average (36% of their size), mostly too low. That missed our marks, but beat predicting no change between like cases. HSE06's isotropic hyperfine couplings were a median of 22% from 9 measured ones. That missed our marks, but beat predicting no change between like cases. For Si₃N₄ on Si(001), the HSE06 barrier for holes from Si into amorphous Si₃N₄, as a mean over its interfaces, is 0.43 eV (23%) under the median of 5 laboratories' measurements. For Si₃N₄ on Si(001), the HSE06 barrier for electrons from the valence edge of Si into amorphous Si₃N₄, as a mean over its interfaces, is 0.20 eV (6%) under one laboratory's measurement. At the nitride's K centre (a dangling bond on Si with three N behind it), HSE06 had the neutral's spin on that Si, as measured, at 6 of 6 sites, and the measured negative U at 2 of 6 sites (with no value at 1). The mean of its two levels was 1.22 eV too low (27% of the gap). This is no independent check. "], "members": [{"member": "at a depth of 2.1 Å (Si112, which was bonded to two N and two Si)", "note": "At mid-gap HSE06 has the charge +1 when bare, and 0 with the passivant. Bare: In HSE06 these atoms have left their sites in the clean stack, by up to 2.3 Å: in charge +1, 0 and −1, N254 and Si103; in charge −2, N254 and Si110. The energies and levels of such a charge include that rearrangement. With the passivant: In HSE06 these atoms have left their sites in the clean stack, by up to 2.3 Å: in charge +2 and +1, N254, Si103 and N225; in charge 0, N254 and Si103; in charge −1, N254 and Si110. The energies and levels of such a charge include that rearrangement.", "HSE06": -1.23, "HISS": -1.42, "r²SCAN": -1.16}, {"member": "at a depth of 4.3 Å (Si97, which was bonded to four Si)", "note": "At mid-gap HSE06 has the charge +1 when bare, and 0 with the passivant. In HSE06's charge 0 the passivant isn't bonded to N254, as it is in the rest. A level between the two sorts moves the passivant, which may have a barrier.", "HSE06": -0.15, "HISS": -0.22, "r²SCAN": -0.27}, {"member": "at a depth of 9.6 Å (Si55, which was bonded to four Si)", "note": "In HSE06's charge 0 the passivant isn't bonded to N254, as it is in the rest. A level between the two sorts moves the passivant, which may have a barrier. Bare: In charge +1 the atoms ended in different forms in HSE06 and r²SCAN, so part of their difference is one of structure.", "HSE06": -0.73, "HISS": -0.81, "r²SCAN": -0.67}], "agreement": {"margin": 0.05, "all methods": {"on_each_member's_sign": {"agree": 3, "disagree": 0}, "on_each_pair's_order": {"agree": 3, "disagree": 0}}, "HISS against HSE06": {"on_each_member's_sign": {"agree": 3, "disagree": 0}, "on_each_pair's_order": {"agree": 3, "disagree": 0}, "mean_difference": -0.113, "mean_absolute_difference_as_percent_of_the_mean_size": 16.1, "mean_absolute_difference_in_changes_between_members_as_percent_of_their_mean_size": 11.1}, "r²SCAN against HSE06": {"on_each_member's_sign": {"agree": 3, "disagree": 0}, "on_each_pair's_order": {"agree": 3, "disagree": 0}, "mean_difference": 0.00333, "mean_absolute_difference_as_percent_of_the_mean_size": 11.8, "mean_absolute_difference_in_changes_between_members_as_percent_of_their_mean_size": 17.6}}}, {"quantity": "the level +2/+1 with the passivant, in eV over the valence edge of Si", "methods_and_checks": ["Plane-wave PAW DFT, with waves that fade out about a cutoff of 510 eV and end at 561, the one k-point (¼, ¼, ¼) and 0.01 eV of Gaussian smearing. The meta-GGA r²SCAN and the screened hybrid HSE06 each relaxed all the atoms, at a fixed lattice. The learned potential PET-MAD proposed the forms. Each defect is in its lowest held charge, and a group such as OH is whole unless a note says otherwise. A layer's band edges are calculated apart, in the same functional on a k-mesh, and lined up by the potential at its inner atoms. They are the bulk material's, and lack a thin layer's confinement, though a monolayer's are those of the lone sheet. A crystal's have r²SCAN's shift from spin–orbit coupling, which nothing else has, and a glass's lie in the tails of its bands. Against 10 measured activation energies of H₂'s reaction with dangling bonds and of the H's loss, with zero-point terms, HSE06 was 0.35 eV off on average (16% of their size). That missed our marks, but beat predicting no change between like cases. The others' mean misses were: HISS 0.36 eV (17%), r²SCAN 0.39 eV (18%). At the Si and Ge of a channel, its barriers counted from H₂ in the gas were on average 0.33 eV too low (21%), and its energies to free an H atom 0.48 eV too high (18%). Some of the measured barriers count from H₂ dissolved in the oxide, which could move that first error by 0.1 eV (6%) either way. Those are all in Si, SiGe, SiC or SiO₂, and no other material's, passivant's or step's energy was checked. r²SCAN's anharmonic X–H stretches were on average 2.6% from 12 measured ones, some of them on free surfaces. That failed our check, as it did no better between like cases than predicting no change. Against 10 measured levels of dangling bonds at Si and SiC under SiO₂, HSE06 was 0.58 eV off on average (28% of the gap). That failed our check, as it did no better between like cases than predicting no change. On Si its +1/0 levels were on average 0.31 eV too low (28%), and its 0/−1 levels 0.13 eV too high (12%). On SiC those of a C adatom over a second-layer C, which may not be the measured centre, were 2.01 eV too high (62%). Against 46 measured levels of main-group defects in bulk crystals, placed in the middle of such stacks' channels, HSE06 gave a value for 43, and was 0.13 eV off on average (7% of the gap). That missed our marks, but beat predicting no change between like cases. Against 24 measured levels of transition metals placed likewise, HSE06 was 0.18 eV off on average (13% of the gap). That passed our check. Against 9 measured levels in insulators, which are less surely assigned, HSE06 gave a value for 7, and was 0.54 eV off on average (8% of the insulator's calculated gap), mostly too low. That missed our marks, but beat predicting no change between like cases. Against 36 measured valence offsets at insulators, HSE06 was 0.73 eV off on average (36% of their size), mostly too low. That missed our marks, but beat predicting no change between like cases. HSE06's isotropic hyperfine couplings were a median of 22% from 9 measured ones. That missed our marks, but beat predicting no change between like cases. For Si₃N₄ on Si(001), the HSE06 barrier for holes from Si into amorphous Si₃N₄, as a mean over its interfaces, is 0.43 eV (23%) under the median of 5 laboratories' measurements. For Si₃N₄ on Si(001), the HSE06 barrier for electrons from the valence edge of Si into amorphous Si₃N₄, as a mean over its interfaces, is 0.20 eV (6%) under one laboratory's measurement. At the nitride's K centre (a dangling bond on Si with three N behind it), HSE06 had the neutral's spin on that Si, as measured, at 6 of 6 sites, and the measured negative U at 2 of 6 sites (with no value at 1). The mean of its two levels was 1.22 eV too low (27% of the gap). This is no independent check. "], "members": [{"member": "at a depth of 2.1 Å (Si112, which was bonded to two N and two Si)", "note": "In HSE06 these two charges are never the lowest together. Bare: In HSE06 these atoms have left their sites in the clean stack, by up to 2.3 Å: in charge +1, 0 and −1, N254 and Si103; in charge −2, N254 and Si110. The energies and levels of such a charge include that rearrangement. With the passivant: In HSE06 these atoms have left their sites in the clean stack, by up to 2.3 Å: in charge +2 and +1, N254, Si103 and N225; in charge 0, N254 and Si103; in charge −1, N254 and Si110. The energies and levels of such a charge include that rearrangement.", "HSE06": 0.04, "HISS": 0.1, "TASK": -0.18, "r²SCAN": -0.14}, {"member": "at a depth of 4.3 Å (Si97, which was bonded to four Si)", "note": "In HSE06 these two charges are never the lowest together. In HSE06's charge 0 the passivant isn't bonded to N254, as it is in the rest. A level between the two sorts moves the passivant, which may have a barrier.", "HSE06": 0.48, "HISS": 0.54, "TASK": 0.19, "r²SCAN": 0.19}], "agreement": {"margin": 0.05, "HISS against HSE06": {"on_each_member's_sign": {"agree": 1, "disagree": 0, "too_close_to_tell": 1}, "on_each_pair's_order": {"agree": 1, "disagree": 0}, "mean_difference": 0.06, "mean_absolute_difference_as_percent_of_the_mean_size": 23.1, "mean_absolute_difference_in_changes_between_members_as_percent_of_their_mean_size": 0.0}, "TASK against HSE06": {"on_each_member's_sign": {"agree": 1, "disagree": 0, "too_close_to_tell": 1}, "on_each_pair's_order": {"agree": 1, "disagree": 0}, "mean_difference": -0.255, "mean_absolute_difference_as_percent_of_the_mean_size": 98.1, "mean_absolute_difference_in_changes_between_members_as_percent_of_their_mean_size": 15.9}, "r²SCAN against HSE06": {"on_each_member's_sign": {"agree": 1, "disagree": 0, "too_close_to_tell": 1}, "on_each_pair's_order": {"agree": 1, "disagree": 0}, "mean_difference": -0.235, "mean_absolute_difference_as_percent_of_the_mean_size": 90.4, "mean_absolute_difference_in_changes_between_members_as_percent_of_their_mean_size": 25.0}}}, {"quantity": "the level +2/0 with the passivant, in eV over the valence edge of Si", "methods_and_checks": ["Plane-wave PAW DFT, with waves that fade out about a cutoff of 510 eV and end at 561, the one k-point (¼, ¼, ¼) and 0.01 eV of Gaussian smearing. The meta-GGA r²SCAN and the screened hybrid HSE06 each relaxed all the atoms, at a fixed lattice. The learned potential PET-MAD proposed the forms. Each defect is in its lowest held charge, and a group such as OH is whole unless a note says otherwise. A layer's band edges are calculated apart, in the same functional on a k-mesh, and lined up by the potential at its inner atoms. They are the bulk material's, and lack a thin layer's confinement, though a monolayer's are those of the lone sheet. A crystal's have r²SCAN's shift from spin–orbit coupling, which nothing else has, and a glass's lie in the tails of its bands. Against 10 measured activation energies of H₂'s reaction with dangling bonds and of the H's loss, with zero-point terms, HSE06 was 0.35 eV off on average (16% of their size). That missed our marks, but beat predicting no change between like cases. The others' mean misses were: HISS 0.36 eV (17%), r²SCAN 0.39 eV (18%). At the Si and Ge of a channel, its barriers counted from H₂ in the gas were on average 0.33 eV too low (21%), and its energies to free an H atom 0.48 eV too high (18%). Some of the measured barriers count from H₂ dissolved in the oxide, which could move that first error by 0.1 eV (6%) either way. Those are all in Si, SiGe, SiC or SiO₂, and no other material's, passivant's or step's energy was checked. r²SCAN's anharmonic X–H stretches were on average 2.6% from 12 measured ones, some of them on free surfaces. That failed our check, as it did no better between like cases than predicting no change. Against 10 measured levels of dangling bonds at Si and SiC under SiO₂, HSE06 was 0.58 eV off on average (28% of the gap). That failed our check, as it did no better between like cases than predicting no change. On Si its +1/0 levels were on average 0.31 eV too low (28%), and its 0/−1 levels 0.13 eV too high (12%). On SiC those of a C adatom over a second-layer C, which may not be the measured centre, were 2.01 eV too high (62%). Against 46 measured levels of main-group defects in bulk crystals, placed in the middle of such stacks' channels, HSE06 gave a value for 43, and was 0.13 eV off on average (7% of the gap). That missed our marks, but beat predicting no change between like cases. Against 24 measured levels of transition metals placed likewise, HSE06 was 0.18 eV off on average (13% of the gap). That passed our check. Against 9 measured levels in insulators, which are less surely assigned, HSE06 gave a value for 7, and was 0.54 eV off on average (8% of the insulator's calculated gap), mostly too low. That missed our marks, but beat predicting no change between like cases. Against 36 measured valence offsets at insulators, HSE06 was 0.73 eV off on average (36% of their size), mostly too low. That missed our marks, but beat predicting no change between like cases. HSE06's isotropic hyperfine couplings were a median of 22% from 9 measured ones. That missed our marks, but beat predicting no change between like cases. For Si₃N₄ on Si(001), the HSE06 barrier for holes from Si into amorphous Si₃N₄, as a mean over its interfaces, is 0.43 eV (23%) under the median of 5 laboratories' measurements. For Si₃N₄ on Si(001), the HSE06 barrier for electrons from the valence edge of Si into amorphous Si₃N₄, as a mean over its interfaces, is 0.20 eV (6%) under one laboratory's measurement. At the nitride's K centre (a dangling bond on Si with three N behind it), HSE06 had the neutral's spin on that Si, as measured, at 6 of 6 sites, and the measured negative U at 2 of 6 sites (with no value at 1). The mean of its two levels was 1.22 eV too low (27% of the gap). This is no independent check. "], "members": [{"member": "at a depth of 2.1 Å (Si112, which was bonded to two N and two Si)", "note": "Bare: In HSE06 these atoms have left their sites in the clean stack, by up to 2.3 Å: in charge +1, 0 and −1, N254 and Si103; in charge −2, N254 and Si110. The energies and levels of such a charge include that rearrangement. With the passivant: In HSE06 these atoms have left their sites in the clean stack, by up to 2.3 Å: in charge +2 and +1, N254, Si103 and N225; in charge 0, N254 and Si103; in charge −1, N254 and Si110. The energies and levels of such a charge include that rearrangement.", "HSE06": -0.35, "HISS": -0.23, "TASK": -0.72, "r²SCAN": -0.54}, {"member": "at a depth of 4.3 Å (Si97, which was bonded to four Si)", "note": "In HSE06's charge 0 the passivant isn't bonded to N254, as it is in the rest. A level between the two sorts moves the passivant, which may have a barrier.", "HSE06": 0.27, "HISS": 0.4, "TASK": -0.17, "r²SCAN": -0.02}], "agreement": {"margin": 0.05, "HISS against HSE06": {"on_each_member's_sign": {"agree": 2, "disagree": 0}, "on_each_pair's_order": {"agree": 1, "disagree": 0}, "mean_difference": 0.125, "mean_absolute_difference_as_percent_of_the_mean_size": 40.3, "mean_absolute_difference_in_changes_between_members_as_percent_of_their_mean_size": 1.6}, "TASK against HSE06": {"on_each_member's_sign": {"agree": 1, "disagree": 1}, "on_each_pair's_order": {"agree": 1, "disagree": 0}, "mean_difference": -0.405, "mean_absolute_difference_as_percent_of_the_mean_size": 130.6, "mean_absolute_difference_in_changes_between_members_as_percent_of_their_mean_size": 11.3}, "r²SCAN against HSE06": {"on_each_member's_sign": {"agree": 1, "disagree": 0, "too_close_to_tell": 1}, "on_each_pair's_order": {"agree": 1, "disagree": 0}, "mean_difference": -0.24, "mean_absolute_difference_as_percent_of_the_mean_size": 77.4, "mean_absolute_difference_in_changes_between_members_as_percent_of_their_mean_size": 16.1}}}, {"quantity": "the level +1/0 with the passivant, in eV over the valence edge of Si", "methods_and_checks": ["Plane-wave PAW DFT, with waves that fade out about a cutoff of 510 eV and end at 561, the one k-point (¼, ¼, ¼) and 0.01 eV of Gaussian smearing. The meta-GGA r²SCAN and the screened hybrid HSE06 each relaxed all the atoms, at a fixed lattice. The learned potential PET-MAD proposed the forms. Each defect is in its lowest held charge, and a group such as OH is whole unless a note says otherwise. A layer's band edges are calculated apart, in the same functional on a k-mesh, and lined up by the potential at its inner atoms. They are the bulk material's, and lack a thin layer's confinement, though a monolayer's are those of the lone sheet. A crystal's have r²SCAN's shift from spin–orbit coupling, which nothing else has, and a glass's lie in the tails of its bands. Against 10 measured activation energies of H₂'s reaction with dangling bonds and of the H's loss, with zero-point terms, HSE06 was 0.35 eV off on average (16% of their size). That missed our marks, but beat predicting no change between like cases. The others' mean misses were: HISS 0.36 eV (17%), r²SCAN 0.39 eV (18%). At the Si and Ge of a channel, its barriers counted from H₂ in the gas were on average 0.33 eV too low (21%), and its energies to free an H atom 0.48 eV too high (18%). Some of the measured barriers count from H₂ dissolved in the oxide, which could move that first error by 0.1 eV (6%) either way. Those are all in Si, SiGe, SiC or SiO₂, and no other material's, passivant's or step's energy was checked. r²SCAN's anharmonic X–H stretches were on average 2.6% from 12 measured ones, some of them on free surfaces. That failed our check, as it did no better between like cases than predicting no change. Against 10 measured levels of dangling bonds at Si and SiC under SiO₂, HSE06 was 0.58 eV off on average (28% of the gap). That failed our check, as it did no better between like cases than predicting no change. On Si its +1/0 levels were on average 0.31 eV too low (28%), and its 0/−1 levels 0.13 eV too high (12%). On SiC those of a C adatom over a second-layer C, which may not be the measured centre, were 2.01 eV too high (62%). Against 46 measured levels of main-group defects in bulk crystals, placed in the middle of such stacks' channels, HSE06 gave a value for 43, and was 0.13 eV off on average (7% of the gap). That missed our marks, but beat predicting no change between like cases. Against 24 measured levels of transition metals placed likewise, HSE06 was 0.18 eV off on average (13% of the gap). That passed our check. Against 9 measured levels in insulators, which are less surely assigned, HSE06 gave a value for 7, and was 0.54 eV off on average (8% of the insulator's calculated gap), mostly too low. That missed our marks, but beat predicting no change between like cases. Against 36 measured valence offsets at insulators, HSE06 was 0.73 eV off on average (36% of their size), mostly too low. That missed our marks, but beat predicting no change between like cases. HSE06's isotropic hyperfine couplings were a median of 22% from 9 measured ones. That missed our marks, but beat predicting no change between like cases. For Si₃N₄ on Si(001), the HSE06 barrier for holes from Si into amorphous Si₃N₄, as a mean over its interfaces, is 0.43 eV (23%) under the median of 5 laboratories' measurements. For Si₃N₄ on Si(001), the HSE06 barrier for electrons from the valence edge of Si into amorphous Si₃N₄, as a mean over its interfaces, is 0.20 eV (6%) under one laboratory's measurement. At the nitride's K centre (a dangling bond on Si with three N behind it), HSE06 had the neutral's spin on that Si, as measured, at 6 of 6 sites, and the measured negative U at 2 of 6 sites (with no value at 1). The mean of its two levels was 1.22 eV too low (27% of the gap). This is no independent check. "], "members": [{"member": "at a depth of 2.1 Å (Si112, which was bonded to two N and two Si)", "note": "In HSE06 these two charges are never the lowest together. Bare: In HSE06 these atoms have left their sites in the clean stack, by up to 2.3 Å: in charge +1, 0 and −1, N254 and Si103; in charge −2, N254 and Si110. The energies and levels of such a charge include that rearrangement. With the passivant: In HSE06 these atoms have left their sites in the clean stack, by up to 2.3 Å: in charge +2 and +1, N254, Si103 and N225; in charge 0, N254 and Si103; in charge −1, N254 and Si110. The energies and levels of such a charge include that rearrangement.", "HSE06": -0.74, "HISS": -0.56, "TASK": -1.26, "r²SCAN": -0.95}, {"member": "at a depth of 4.3 Å (Si97, which was bonded to four Si)", "note": "In HSE06 these two charges are never the lowest together. In HSE06's charge 0 the passivant isn't bonded to N254, as it is in the rest. A level between the two sorts moves the passivant, which may have a barrier.", "HSE06": 0.06, "HISS": 0.27, "TASK": -0.52, "r²SCAN": -0.23}, {"member": "at a depth of 9.6 Å (Si55, which was bonded to four Si)", "note": "In HSE06's charge 0 the passivant isn't bonded to N254, as it is in the rest. A level between the two sorts moves the passivant, which may have a barrier. Bare: In charge +1 the atoms ended in different forms in HSE06 and r²SCAN, so part of their difference is one of structure.", "HSE06": -0.3, "HISS": -0.18, "TASK": -0.8, "r²SCAN": -0.55}], "agreement": {"margin": 0.05, "HISS against HSE06": {"on_each_member's_sign": {"agree": 3, "disagree": 0}, "on_each_pair's_order": {"agree": 3, "disagree": 0}, "mean_difference": 0.17, "mean_absolute_difference_as_percent_of_the_mean_size": 46.4, "mean_absolute_difference_in_changes_between_members_as_percent_of_their_mean_size": 11.3}, "TASK against HSE06": {"on_each_member's_sign": {"agree": 2, "disagree": 1}, "on_each_pair's_order": {"agree": 3, "disagree": 0}, "mean_difference": -0.533, "mean_absolute_difference_as_percent_of_the_mean_size": 145.5, "mean_absolute_difference_in_changes_between_members_as_percent_of_their_mean_size": 10.0}, "r²SCAN against HSE06": {"on_each_member's_sign": {"agree": 2, "disagree": 1}, "on_each_pair's_order": {"agree": 3, "disagree": 0}, "mean_difference": -0.25, "mean_absolute_difference_as_percent_of_the_mean_size": 68.2, "mean_absolute_difference_in_changes_between_members_as_percent_of_their_mean_size": 10.0}}}]}